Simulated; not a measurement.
{"formula": "Hf5Ru6Zn", "space_group": "Immm", "property": "relaxed structure and formation energy", "method": {"name": "r²SCAN", "program": "dft", "known_error": "On alloys and other crystals with few anions or none in our tests, it missed measured formation enthalpies by 0.05 eV per atom and volumes by 1.5% on average. Its competing phases and elements may have used any of our builds. Put on one zero, their energies agreed within 0.13 meV per atom in nine of ten, but about one magnetic run in fifty ended in another state."}, "notes": ["A learned potential took the relaxation's first steps, and DFT finished it. No distortion of lower symmetry was looked for, except any that an order of spins or orbitals brings, so the crystal may be unstable against one.", "The values with spin–orbit coupling rest on a further run, with no atom moved. All the others leave it out.", "The hull is built from a list of measured and predicted phases of these elements, in the same method. Most of those were relaxed by a learned potential and then loosely by DFT, which in a few left the potential's cell as it was.", "In our tests the cohesive energies of 22 transition metals missed by 0.4 eV per atom on average, and a compound carries its elements' errors in proportion.", "The states at the Fermi level are averaged over about 0.1 eV.", "A label such as Hf1 counts that element's sites, in the structure's order.", "The formation energy is relative to hcp Hf, hcp Ru and hcp Zn.", "Our list of phases has no other structure of this formula, so none was compared."], "values": {"formation_energy_eV_per_atom": -0.735, "energy_above_hull_meV_per_atom": 5, "cohesive_energy_eV_per_atom": 6.66, "band_gap_eV": 0.0, "states_at_fermi_level_per_eV_per_atom": 0.39, "unenhanced_sommerfeld_coefficient_mJ_per_K2_per_mol_of_atoms": 0.93, "density_g_per_cm3": 13.32, "volume_Å3_per_atom": 16.25, "magnetic_order": "none", "formation_energy_with_spin_orbit_eV_per_atom": -0.742, "band_gap_with_spin_orbit_eV": 0.0, "states_at_fermi_level_with_spin_orbit_per_eV_per_atom": 0.41, "dimensions_of_bonding": 3, "is_polar": false, "nearest_neighbours_Å": {"Hf–Ru": 2.68, "Ru–Zn": 2.77}, "neighbours": {"Hf1": "8 Ru (4 at 2.74 and 4 at 2.76 Å), 4 Hf at 3.21 Å and 2 Zn at 3.21 Å", "Hf2": "8 Ru (2 at 2.68, 4 at 2.78 and 2 at 2.86 Å), 2 Zn at 3.09 Å and 4 Hf (2 at 3.21 and 2 at 3.25 Å)", "Hf3": "8 Ru (2 at 2.73, 4 at 2.76 and 2 at 2.77 Å) and 6 Hf (4 at 3.21 and 2 at 3.25 Å)", "Ru1": "6 Hf (2 at 2.68, 2 at 2.74 and 2 at 2.77 Å), 2 Zn at 2.79 Å and 5 Ru (1 at 3.13 and 4 at 3.19 Å)", "Ru2": "7 Hf at 2.73 to 2.86 Å, 1 Zn at 2.77 Å and 6 Ru (2 at 3.17, 3 at 3.19 and 1 at 3.23 Å)", "Zn": "8 Ru (4 at 2.77 and 4 at 2.79 Å) and 6 Hf (4 at 3.09 and 2 at 3.21 Å)"}, "lowest_mixture_of_other_formulas": [{"formula": "HfRu", "space_group": "Pm-3m", "share_of_atoms": 0.833, "formation_energy_eV_per_atom": -0.864, "structure_is_from": "the Materials Project"}, {"formula": "RuZn3", "space_group": "I4/mmm", "share_of_atoms": 0.111, "formation_energy_eV_per_atom": -0.175, "structure_is_from": "the Materials Project"}, {"formula": "Ru", "share_of_atoms": 0.056}], "energy_above_that_mixture_meV_per_atom": 5}, "structure": {"cell": {"a": 4.509, "b": 6.415, "c": 13.486}, "sites": [["Hf", "2a", 0, 0, 0], ["Hf", "4i", 0, 0, 0.343], ["Hf", "4j", 0.5, 0, 0.1691], ["Ru", "4h", 0, 0.2562, 0.5], ["Ru", "8l", 0, 0.2486, 0.1674], ["Zn", "2d", 0.5, 0, 0.5]], "relaxed_in": "r²SCAN", "before_relaxation": {"source": "a guess, made by putting other elements into another crystal's structure, and relaxing or resizing it with learned potentials", "space_group": "Immm", "cell": {"a": 4.517, "b": 6.401, "c": 13.544}, "sites": [["Hf", "2a", 0, 0, 0], ["Hf", "4i", 0, 0, 0.3425], ["Hf", "4j", 0.5, 0, 0.1684], ["Ru", "4h", 0, 0.2525, 0.5], ["Ru", "8l", 0, 0.2496, 0.1666], ["Zn", "2d", 0.5, 0, 0.5]]}}, "notes_on_the_results": {"notes": ["The relaxed crystal is itself among the listed phases, one built by analogy with a form of Hf₅Ru₆Al.", "No lower state came from starting with parallel spins."]}, "run_times": {"relaxation_and_ground_state": ["The learned potential PET-MAD, first guess at the structure, which DFT may not use (12 atoms): 15 s on 4 vCPUs (AMD EPYC).", "r²SCAN single point, 4 runs (12 atoms): from 24 s (48 k-points, spin-polarised) to 50 s (160 k-points, spin-polarised, light settings) on 4 vCPUs (Intel Xeon), summing to 2.2 min.", "r²SCAN single point (12 atoms, 480 k-points): 22 s on 16 vCPUs (Intel Xeon).", "r²SCAN relaxation (12 atoms, 192 k-points, 5 steps): 15 s on 16 vCPUs (Intel Xeon).", "r²SCAN single point with band energies (12 atoms, 240 k-points, bands at 193 k-points): 13 s on 16 vCPUs (AMD EPYC).", "r²SCAN single point with density of states (12 atoms, 135 k-points, 1,080-point k-mesh for the density of states): 14 s on 16 vCPUs (AMD EPYC).", "r²SCAN+SOC single point with density of states (12 atoms, 135 k-points, 1,080-point k-mesh for the density of states): 35 s on 16 vCPUs (AMD EPYC).", "Together these used 36 vCPU-minutes."]}}